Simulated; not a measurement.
{"formula": "K2Ag2PaSe4", "space_group": "C2/m", "property": "refractive index and optical absorption", "method": {"name": "r²SCAN+rVV10 by independent particles, moved to HSE06's gap, without excitons, local fields, phonons or spin–orbit coupling", "program": "dft", "known_error": "We have no test on magnets, and in our tests on 54 other crystals with direct gaps over 1.2 eV, it missed the refractive index measured below the gap by 3% on average."}, "notes": ["Spin–orbit coupling, which is left out, splits a partly filled f shell, and may change the gap and this spectrum markedly.", "The onsets share the error of HSE06's gap. We have no test on such magnets, and in our tests on four magnetic dioxides of actinides HSE06 missed the measured gap by 0.3 eV on average.", "The remaining notes are on the crystal's structure and ground state.", "Few compounds of Pa have been made, so a missing competing phase is likelier than usual.", "A partly filled 5f shell has several states in r²SCAN, and a calculation can end in one that is up to 0.1 eV per atom above the lowest, with another gap and another ranking of the magnetic orders.", "r²SCAN puts the filled 5f levels of protactinium too high and the empty ones too low, so the real gap may be much wider than r²SCAN's.", "With spin–orbit coupling a gap in r²SCAN+rVV10 is usually too narrow, so it needn't be nearer the real one than the gap without.", "r²SCAN+rVV10 can choose the wrong magnetic order, or give one to a crystal that really has none."], "caution": "Some of these results are doubtful; see the notes after them.", "structure": {"cell": {"a": 15.36, "b": 4.241, "c": 7.889, "beta": 110.69}, "sites": [["K", "4i", 0.1355, 0, 0.5724], ["Ag", "4i", 0.3164, 0, 0.0128], ["Pa", "2a", 0, 0, 0], ["Se", "4i", 0.1967, 0, 0.206], ["Se", "4i", 0.4895, 0, 0.2446]], "relaxed_in": "r²SCAN+rVV10", "starting_structure": "a calculated one from the Alexandria database"}, "values": {"refractive_index_at_long_wavelengths": 2.34, "electronic_permittivity": 5.5, "refractive_index_at_589_nm": 2.48, "refractive_index_at_589_nm_by_polarisation": {"nearly perpendicular to the ab plane": 2.38, "at 6° from b": 2.51, "at 8° from a": 2.56}, "birefringence_at_long_wavelengths": 0.14, "birefringence_at_589_nm": 0.181, "abbe_number": null, "onset_of_direct_absorption_at_1_per_μm_eV": 2.22, "onset_above_band_gap_eV": 0.26, "onset_of_direct_absorption_at_10_per_μm_eV": 3.74, "direct_absorption_at_589_nm_per_μm": 0.43, "efficiency_of_an_ideal_solar_cell_0.5_μm_thick_by_direct_absorption_percent": 11.2}, "ground_state": {"method": "r²SCAN+rVV10", "program": "dft", "energy_above_hull_meV_per_atom": 0, "magnetic_order": "antiferromagnetic"}, "notes_on_the_results": {"notes": ["Every transition is moved up by 1.18 eV, which makes the least direct gap 1.96 eV, as in HSE06. That is also its band gap.", "The transition across r²SCAN+rVV10's least direct gap is forbidden or nearly so: its Kane energy 2|p|²/m is under 0.01 eV. The first transition at that point whose mean Kane energy is 1 eV or more lies 2.72 eV higher.", "Some polarisation reaches 1 per μm at 1.99 eV, and each has done so by 2.95 eV. But they don't all reach it at once until 3.13 eV.", "Up to 9 eV, the mean ε₂, smoothed by 0.1 eV, has peaks of 7.2 at 4.8 eV and 7.0 at 7.3 eV.", "Light of 589 nm lies above the direct gap, so the index there is the real part of a complex one, which we haven't tested and which can change fast with the wavelength. The mean index rises by 0.0788 from 656 to 486 nm, for an Abbe number of 18.8, which doesn't count, since the crystal absorbs at or near those wavelengths.", "Sunlight (AM1.5G) offers 15.6 mA/cm² above the band gap of 1.96 eV, of which a film 500 nm thick on a mirror, with no reflection at its front, absorbs 7.4. With only the radiative loss of a perfect absorber with that gap, a film's efficiency would be 11.2%. That is as uncertain as the absorption near the edge.", "The shift exceeds the gap that it corrects, so the strength of the absorption near the edge is uncertain. Where that absorption is strong, the index is uncertain too, even at long wavelengths. In a magnet one shift for all transitions is crude, and those within an ion's own shell, which colour many such crystals, are missing. With Pa, spin–orbit coupling could lower the edge by anything from almost nothing to about 1.2 eV, and no value from this spectrum is corrected for that. If p, d or f levels of Pa form a band edge, spin–orbit coupling mixes them, which can brighten a weak or forbidden transition, though not one that parity forbids, and can shrink the spread between polarisations. r²SCAN+rVV10 misplaces the f levels of Pa, so the transitions from or to them are unreliable.", "The remaining notes are on the crystal's structure and ground state.", "The ground state's moments on protactinium are the spins alone, without the orbital moments that spin–orbit coupling brings. The real moments on protactinium, and their order, may be quite different, or they may vanish.", "The ground state's band edges weren't searched for again with spin–orbit coupling, so its gap with that may be too wide."]}, "run_times": {"this_property": ["HSE06 single point with band energies, 2 runs (18 atoms, 18 k-points, bands at 6 k-points, spin-polarised): 18 to 38 min each on 16 vCPUs (Intel Xeon).", "PBEsol+U single point, 2 runs (18 atoms, 8 k-points, spin-polarised): 38 s to 10 min each on 4 vCPUs (Intel Xeon).", "PBEsol+U search for the lowest filling of the orbitals (18 atoms, 8 k-points, spin-polarised, light settings): 7.5 min on 4 vCPUs (Intel Xeon).", "r²SCAN+rVV10 single point with independent-particle optics (18 atoms, 100 k-points, 111 empty bands, k·p interpolation between the k-points, spin-polarised): 53 min on 32 vCPUs (Intel Xeon).", "r²SCAN+rVV10 single point with independent-particle optics (18 atoms, 100 k-points, 1 k-point for the optics, 52 empty bands, spin-polarised): 16 min on 16 vCPUs (Intel Xeon).", "Together these used 49 vCPU-hours."]}}